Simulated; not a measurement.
{"formula": "Al(NO3)3·6H2O", "space_group": "C2/c", "property": "spin–orbit splittings at the band edges", "method": {"name": "r²SCAN with spin–orbit coupling", "program": "dft", "known_error": "In our tests on 11 semiconductors with no atom heavier than tellurium, r²SCAN's split-off energies were typically 5% under the measured ones (in Carrier and Wei, arXiv:cond-mat/0403409), while its gaps are usually too narrow, and its spin splittings have had only one test against measurement (Sakano et al., arXiv:1205.3005)."}, "notes": ["The bands, and so the gap, were made self-consistent with spin–orbit coupling, with no atom moved.", "The crystal has an inversion, which with time reversal keeps every level twofold, so no band's spins are split.", "The remaining notes are on the crystal's structure and ground state.", "In a crystal of molecules, the gap in r²SCAN+rVV10 was typically 35 to 45% narrower than by G₀W₀ in our tests."], "caution": "The crystal's structure or ground state is in some doubt; see the notes after the results.", "structure": {"cell": {"a": 10.779, "b": 12.049, "c": 8.557, "beta": 93.15}, "sites": [["N", "4e", 0, 0.0433, 0.25], ["N", "8f", 0.153, 0.3939, 0.5215], ["H", "8f", 0.0305, 0.3103, 0.9196], ["H", "8f", 0.1202, 0.3675, 0.7944], ["H", "8f", 0.1057, 0.0979, 0.8938], ["H", "8f", 0.1281, 0.2162, 0.2445], ["H", "8f", 0.1903, 0.336, 0.2605], ["H", "8f", 0.2087, 0.0436, 1.0137], ["Al", "4c", 0.25, 0.25, 0], ["O", "4e", 0, 0.9376, 0.25], ["O", "8f", 0.1053, 0.2996, 0.5071], ["O", "8f", 0.0824, 0.0933, 0.329], ["O", "8f", 0.1164, 0.316, 0.884], ["O", "8f", 0.1368, 0.4519, 0.6397], ["O", "8f", 0.1664, 0.1139, 0.9824], ["O", "8f", 0.1673, 0.2761, 0.1861], ["O", "8f", 0.2177, 0.4306, 0.4149]], "relaxed_in": "r²SCAN+rVV10", "starting_structure": "a measured one from the Crystallography Open Database"}, "values": {"r²SCAN_gap_without_the_coupling_eV": 4.19, "r²SCAN_gap_with_the_coupling_eV": 4.19, "valence_top_at": "Γ", "conduction_bottom_at": "Γ", "valence_spin_splitting_meV": 0, "valence_spin_splitting_coefficient_α_eV_Å": 0, "conduction_spin_splitting_meV": 0, "conduction_spin_splitting_coefficient_α_eV_Å": 0}, "ground_state": {"method": "r²SCAN+rVV10", "program": "dft", "energy_above_hull_meV_per_atom": 0, "magnetic_order": "none"}, "notes_on_the_results": {"notes": ["Without the coupling, neither edge is a threefold level that lies clear of the other bands, so no split-off energy is given.", "The remaining notes are on the crystal's structure and ground state.", "Its volume ends 7% smaller and its cell's a ends 7% shorter than in the measured structure from which it began. The calculation leaves out thermal and zero-point expansion."]}, "run_times": {"this_property": ["r²SCAN single point, 2 runs (62 atoms): 11 s (24 k-points) and 44 s (84 k-points) on 16 vCPUs (Intel Xeon).", "r²SCAN single point with band energies, 2 runs (62 atoms, 24 k-points): 5 s (bands at 5 k-points) and 32 s (bands at 52 k-points) on 16 vCPUs.", "r²SCAN+SOC single point with band energies (62 atoms, 24 k-points, with a search for the band edges over many further k-points): 19 s on 16 vCPUs (AMD EPYC).", "Together these used 30 vCPU-minutes."]}}